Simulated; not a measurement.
{"formula": "InGa3As4", "space_group": "P-43m", "property": "point defect", "of": {"defect": "As on In's site"}, "method": {"name": "HSE06 supercell at one k-point, with the atoms held where r²SCAN+rVV10 left them after a search in PBEsol, and corrected for its size", "program": "VASP 6.6.1, with our DFT code for the band gap and the permittivities, our DFT code for the step to the valence-band top, and pydefect 0.10.1 for the correction", "known_error": "This sort of defect wasn't checked systematically, but donors' levels deeper than 0.1 eV were 0.3 eV from measured ones on average, and anion vacancies' 0.5 eV. Any check of this hybrid's levels against measurement, here or in the notes, used r²SCAN's step from the supercell's highest filled level to the valence-band top. None was repeated with the hybrid's own step, which is used here. That step is calculated in our DFT code, and is taken to be the same in VASP."}, "notes": ["Charges from +2 to −2 were calculated, in a supercell of 48 atoms whose images lie 10.0 Å apart. There, at one mean-value k-point, away from Γ, VASP relaxed 14 defect structures with PBEsol, and then, with r²SCAN+rVV10, the best at each charge that the defect held. A relaxation stops, often at its first step in the second functional, once it is predicted to gain under 4 meV more in the first or 8 meV in the second, and that gain is counted. One that runs out of steps may have up to 50 meV left. The size correction (after Kumagai and Oba) uses a static permittivity of 14.3.", "Only the nearest neighbours are listed, so longer bonds may be left out."], "caution": "The crystal's structure or ground state is in some doubt; see the notes after the results.", "structure": {"cell": {"a": 5.757}, "sites": [["In", "1a", 0, 0, 0], ["Ga", "3c", 0, 0.5, 0.5], ["As", "4e", 0.2596, 0.2596, 0.2596]], "relaxed_in": "r²SCAN+rVV10", "starting_structure": "an ordered model of a disordered alloy, made by putting other elements into a structure from the Materials Project or the Crystallography Open Database and relaxing it with the learned potential PET-OMat"}, "values": {"host_band_gap_eV": 1.0, "stable_charges": [2, 1, 0], "transition_levels": [{"charges": "+2/+1", "above_valence_band_eV": 0.61, "below_conduction_band_eV": 0.39}, {"charges": "+1/0", "above_valence_band_eV": 0.96, "below_conduction_band_eV": 0.04}]}, "ground_state": {"method": "r²SCAN+rVV10", "program": "our DFT code", "energy_above_hull_meV_per_atom": 20, "magnetic_order": "none"}, "notes_on_the_results": {"notes": ["VASP then ran HSE06 on three of the defect's structures and on the perfect cell, with the atoms held. Those are the states that were stable in r²SCAN or might become so, and the hybrid hasn't tested any other charge. The valence-band top is the perfect cell's highest level, moved by HSE06's own step from its k-point to the true top, and the gap of 1.0 eV is HSE06's by our DFT code. The step from the perfect cell's highest filled level to the valence-band top is 0.69 eV, by two HSE06 runs in our DFT code on r²SCAN+rVV10's structures: the perfect supercell at its one k-point, and the crystal's own cell on a k-mesh. Having only one k-point shifts that level, usually downwards through the exact exchange, and counting the step from it cancels that error.", "As the Fermi level rises through the gap, the defect's charge goes from +2 to +1, then 0. (+2/+1) lies 0.61 eV above the valence-band top and 0.39 eV below the conduction-band bottom. (+1/0) lies 0.96 eV above the valence-band top and 0.04 eV below the conduction-band bottom. No negative state was found to be stable in the gap.", "Counting from the valence-band top, the study from r²SCAN+rVV10's energies, in the same gap, has (+2/+1) at 0.46 eV; (+1/0) at 0.86 eV.", "At a charge of +2, it has 4 As at 2.47 Å, where In had 4 As at 2.59 Å. At a charge of +1, with one unpaired electron and 80% of the atoms' spin on five As, it has 4 As at 2.53 Å, where In had 4 As at 2.59 Å. At a charge of 0, it has 4 As at 2.61 Å, where In had 4 As at 2.59 Å.", "The remaining notes are on the crystal's structure and ground state.", "At its size, the gap in r²SCAN+rVV10 is typically 20 to 40% too narrow, by our tests, and can be under half the real one."]}, "run_times": {"this_property": ["Our DFT code, r²SCAN single point, 2 runs (8 atoms): 5 s (54 k-points) and 7 s (256 k-points) on 4 vCPUs (AMD EPYC).", "Our DFT code, r²SCAN single point with band energies, 3 runs (8 atoms): from 5 s (128 k-points, bands at 2 k-points) to 11 s (128 k-points, bands at 48 k-points) on 4 vCPUs (AMD EPYC), summing to 21 s.", "Our DFT code, HSE06 single point with band energies (8 atoms, 5×5×5 k-mesh, bands at 1 k-point): 36 s on 16 vCPUs (AMD EPYC).", "Our DFT code, r²SCAN DFPT Γ-point phonons, permittivity and Born charges with their ground state (8 atoms, 256 k-points, 256-point k-mesh for the density and further k-points of its own for the field's response): 33 s on 16 vCPUs (AMD EPYC).", "pydefect, finite-size charge corrections, 16 runs: 2 to 3 s each on 4 vCPUs, summing to 35 s.", "Our DFT code, HSE06 single point of the perfect supercell for the step to the valence-band top (48 atoms, 1 k-point): 16 s on 16 vCPUs (Intel Xeon).", "Our DFT code, HSE06 single point with band edges for the step to the valence-band top (8 atoms, 125 k-points): 12 s on 16 vCPUs (Intel Xeon).", "Its runs, timed or not, include those on the perfect crystal, and the semilocal search for the defect's structures."]}}